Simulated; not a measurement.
{"material": "amorphous SiO₂/largely crystalline HfO₂ with an oxide layer of 50% Al and 50% Tc", "family": "dipole layers between amorphous silica and largely crystalline hafnia", "design": {"dopant": "Tc", "codopant": "Al", "share": 50}, "added_cations_1e14_per_cm2": {"Al": 3.63, "Tc": 3.63}, "method": "Learned potentials made this structure. NEP89 quenched the two films, and PET-MAD relaxed them, and then, with every mass set to 25 u, melted the middle of the stack at 5000 K, held it at 3200 K for 4.5 ps, cooled it to 1400 K in 9 ps and then to 100 K, and relaxed it. r²SCAN at 500 eV (PAW, Γ point, dipole correction) then relaxed it for up to 12 steps, towards 0.12 eV/Å. Atoms tagged 0 stayed where the potentials put them, and those tagged 2 moved as one body. The undoped stacks' and crystalline oxides' values were calculated beforehand in the DFT code, with the same PAW files. A threshold shift is the vacuum step of a blank, which is the same stack with a layer of HfO₂, less this stack's. In trials with Tc alone, no chain of bonds joined the silica to the hafnia in 8 of 11 cells. The shift of such a cell is that of two separate faces with the oxide between them, and not of a bonded gate stack.", "check_against_measurements": "This method missed its check: for six elements, differences between mean shifts were 0.32 V off, where 0.25 was allowed and predicting no change gives 0.44. That supports a large change's direction, and not its size. The other quantities are unchecked. Measured with Al alone, in other stacks: +40 mV for each 10¹⁴/cm² (Suarez-Segovia et al., IEEE Electron Device Letters), and +0.12 V for 0.56 nm of its oxide (Zheng et al., IEEE Transactions on Electron Devices, 2022). No measured shift was compared for Tc.", "limits": "There is no silicon channel, gate metal or fixed charge, and the layer was put at the interface by hand. The potentials have no explicit long-range electrostatics. PET-MAD's energies favour large dipoles more than r²SCAN's do, so it probably exaggerates differences between layers. The slab's free faces can set its gap. The melt's height is fixed by an assumed volume for each oxide, which the added thickness mostly repeats.", "note": "This is one small glass. Its step scatters from glass to glass by 0.6 to 1.2 V, depending on the layer, so only the mean of many is a prediction. A state's shares are as the DFT code divides it among the atoms, and another division would give other shares.", "zero_of_the_shifts": "The blank only adds HfO₂ to HfO₂, which should shift nothing, yet its vacuum step lies 0.26 ± 0.05 V from that of the stack with no layer, for an unknown cause. So the zero of these shifts is unsure by about that much, and those from the blank were mostly more negative than the measured ones.", "left_out_of_the_mean_because": "the gap was under 0.2 eV", "r2SCAN": {"vacuum_step_hafnia_less_silica_eV": -2.941, "slab_gap_eV": 0.095, "highest_filled_state_shares": {"Si": 0.03, "O": 0.96, "Hf": 0.0, "Al": 0.01, "Tc": 0.0}, "lowest_empty_state_shares": {"Si": 0.0, "O": 0.47, "Hf": 0.03, "Al": 0.0, "Tc": 0.5}, "threshold_shift_V": 0.966, "largest_force_left_eV_per_angstrom": 1.002, "dopants": {"Al": {"effective_coordination_number": 3.93, "oxygen_bond_angstrom": 1.762, "share_of_its_oxygens_on_Si": 0.38, "share_of_its_oxygens_on_Hf": 0.46}, "Tc": {"effective_coordination_number": 4.01, "oxygen_bond_angstrom": 1.739, "share_of_its_oxygens_on_Si": 0.06, "share_of_its_oxygens_on_Hf": 0.44}}, "Si_O_Si_bridges": 45, "oxygens_on_one_Si": 6, "O_O_bonds": 0}, "structure_from_the_learned_potentials": {"cell_angstrom": [10.5, 10.5, 31.0], "elements": "Si Si O O O Si O Si Si O O Si O O Si O O O O O O Si O O Si Si Si Si O O O Si O O O O Si O Si O O O O O Si O O O Si O O Si O Si O O Si O O O Si O Si O O O O O Si O Si O O O O Hf O Hf O Hf O O Hf O Hf Hf O O Hf O O O Hf O Hf O Hf O O O Hf O Hf O Hf Hf O Hf O O O O O O O O O O O O Hf O O O O Hf Hf O O Hf O O O Hf Hf Hf O Hf O O Hf O O O O Al Tc O O O O O O Tc O O O O O O O Al Tc O O Tc O O Al O Al O", "tags": "0110110001000111101101101011110110011101111111001001001110100000110001002121111122221222211212122111112211122121112121212212121212222122211122111111111111111111111111111111", "positions_angstrom": [[5.265, 9.789, 6.473], [7.529, 5.775, 9.507], [0.976, 5.787, 13.375], [4.364, 3.748, 6.878], [9.293, 8.18, 10.035], [1.092, 4.237, 12.883], [2.082, 4.79, 7.529], [4.171, 7.804, 8.487], [0.012, 1.104, 7.2], [3.528, 9.743, 12.168], [4.382, 6.175, 8.206], [0.307, 8.926, 6.209], [2.952, 1.602, 7.683], [8.555, 3.033, 13.748], [9.214, 8.355, 11.647], [6.426, 3.994, 15.121], [6.42, 5.574, 12.914], [5.263, 8.869, 7.851], [8.654, 5.392, 10.61], [10.087, 0.711, 14.0], [6.665, 4.502, 8.999], [3.894, 8.268, 11.651], [1.787, 2.927, 9.415], [0.81, 10.486, 6.312], [10.089, 0.545, 12.414], [8.231, 9.89, 6.446], [1.19, 6.848, 12.168], [6.55, 6.904, 12.01], [2.436, 4.172, 11.998], [1.138, 0.494, 11.915], [0.596, 0.721, 8.698], [5.565, 4.943, 14.176], [10.437, 3.995, 11.759], [3.448, 6.298, 5.838], [4.139, 8.991, 5.547], [7.967, 7.602, 12.32], [2.738, 0.546, 11.684], [7.164, 2.881, 10.94], [2.056, 1.378, 9.016], [2.713, 7.308, 12.157], [6.695, 1.633, 13.16], [0.317, 9.994, 19.921], [6.497, 6.674, 10.386], [4.471, 3.938, 13.52], [10.208, 4.984, 10.519], [3.499, 1.832, 12.268], [1.498, 8.148, 5.418], [10.365, 4.466, 9.005], [7.884, 2.314, 12.301], [6.758, 9.815, 5.787], [2.825, 8.132, 7.628], [5.98, 3.356, 9.947], [8.307, 6.558, 8.298], [2.994, 7.885, 6.021], [3.984, 8.134, 10.034], [2.901, 0.539, 10.061], [3.834, 3.413, 12.155], [8.932, 0.849, 6.837], [0.117, 8.017, 12.381], [9.318, 9.075, 5.52], [3.603, 5.219, 7.098], [0.397, 2.699, 7.09], [4.455, 2.186, 7.485], [5.073, 0.924, 6.648], [4.74, 3.826, 10.875], [0.776, 6.195, 10.723], [5.297, 2.321, 8.884], [10.45, 8.149, 7.627], [1.056, 3.74, 8.198], [5.296, 7.868, 12.318], [9.045, 8.014, 8.457], [8.076, 9.159, 7.879], [2.026, 5.672, 25.522], [5.731, 7.11, 21.676], [9.021, 5.672, 25.519], [9.074, 8.9, 19.479], [5.582, 9.846, 21.938], [3.726, 5.991, 21.472], [3.79, 7.566, 20.189], [5.53, 8.645, 20.11], [9.014, 2.862, 25.578], [2.02, 0.421, 25.528], [0.272, 1.713, 25.156], [0.276, 0.46, 23.573], [8.985, 3.527, 20.204], [9.028, 9.551, 24.059], [9.026, 0.423, 25.53], [0.271, 3.186, 23.77], [3.773, 6.962, 25.155], [1.989, 1.431, 18.626], [5.504, 4.642, 21.721], [5.523, 8.112, 25.582], [7.33, 0.567, 21.482], [5.519, 0.421, 25.515], [1.998, 8.618, 20.289], [7.281, 0.454, 23.572], [2.024, 4.299, 24.051], [8.964, 4.587, 21.968], [4.18, 0.358, 17.233], [0.239, 4.636, 20.075], [5.726, 3.427, 19.91], [9.079, 1.85, 21.321], [9.018, 4.297, 24.053], [7.259, 5.708, 23.573], [0.287, 6.047, 21.5], [3.862, 0.92, 21.418], [7.384, 4.893, 20.048], [5.516, 4.302, 24.055], [2.026, 2.864, 25.579], [9.025, 9.795, 21.894], [2.023, 8.114, 25.581], [9.12, 7.607, 17.812], [2.003, 9.846, 21.931], [10.096, 2.711, 18.705], [7.278, 8.432, 23.77], [7.403, 1.535, 16.106], [5.518, 5.67, 25.533], [5.45, 8.216, 18.158], [3.761, 0.452, 23.567], [0.91, 7.424, 16.248], [5.524, 9.543, 24.052], [5.516, 2.862, 25.579], [1.989, 7.108, 21.779], [3.774, 8.428, 23.762], [5.185, 8.603, 15.605], [3.768, 1.712, 25.149], [8.591, 1.534, 17.584], [3.77, 3.176, 23.754], [2.067, 4.554, 21.903], [7.272, 6.961, 25.157], [0.276, 8.432, 23.76], [0.278, 5.709, 23.568], [7.266, 3.182, 23.76], [0.238, 0.591, 21.526], [0.276, 6.966, 25.151], [2.025, 9.55, 24.053], [3.777, 5.705, 23.571], [2.014, 3.406, 20.016], [2.187, 9.018, 18.217], [9.045, 6.949, 15.078], [7.269, 1.715, 25.151], [9.028, 8.112, 25.582], [2.043, 3.934, 17.849], [3.256, 5.054, 19.76], [6.794, 6.54, 16.692], [10.044, 2.344, 14.528], [7.343, 6.178, 21.459], [0.954, 3.256, 14.115], [3.863, 2.57, 20.186], [8.828, 6.985, 21.976], [5.801, 1.842, 21.377], [3.864, 10.087, 20.011], [9.048, 10.224, 18.003], [5.265, 7.241, 16.577], [1.78, 1.868, 21.358], [0.153, 7.532, 20.095], [7.224, 9.954, 19.857], [7.47, 2.452, 19.182], [7.429, 7.46, 20.047], [9.259, 1.74, 11.677], [10.032, 2.408, 16.283], [7.038, 2.448, 14.697], [2.551, 0.148, 17.59], [3.745, 6.432, 17.263], [1.724, 0.301, 16.14], [9.902, 6.764, 16.494], [4.87, 6.122, 15.011], [9.072, 9.896, 11.941], [3.584, 4.868, 17.998], [10.073, 5.044, 16.924], [0.417, 3.524, 17.323], [5.076, 4.008, 18.194]]}, "structure_after_r2SCAN": {"cell_angstrom": [10.5, 10.5, 31.0], "elements": "Si Si O O O Si O Si Si O O Si O O Si O O O O O O Si O O Si Si Si Si O O O Si O O O O Si O Si O O O O O Si O O O Si O O Si O Si O O Si O O O Si O Si O O O O O Si O Si O O O O Hf O Hf O Hf O O Hf O Hf Hf O O Hf O O O Hf O Hf O Hf O O O Hf O Hf O Hf Hf O Hf O O O O O O O O O O O O Hf O O O O Hf Hf O O Hf O O O Hf Hf Hf O Hf O O Hf O O O O Al Tc O O O O O O Tc O O O O O O O Al Tc O O Tc O O Al O Al O", "tags": "0110110001000111101101101011110110011101111111001001001110100000110001002121111122221222211212122111112211122121112121212212121212222122211122111111111111111111111111111111", "positions_angstrom": [[5.265, 9.789, 6.473], [7.53, 5.777, 9.497], [1.007, 5.811, 13.371], [4.364, 3.748, 6.878], [9.309, 8.21, 10.034], [1.06, 4.252, 12.895], [2.082, 4.79, 7.529], [4.171, 7.804, 8.487], [0.012, 1.104, 7.2], [3.42, 9.724, 12.202], [4.382, 6.175, 8.206], [0.307, 8.926, 6.209], [2.952, 1.602, 7.683], [8.481, 3.117, 13.776], [9.267, 8.374, 11.637], [6.358, 4.174, 15.151], [6.368, 5.688, 12.913], [5.263, 8.869, 7.851], [8.648, 5.396, 10.607], [10.04, 0.795, 14.059], [6.665, 4.502, 8.999], [3.896, 8.296, 11.637], [1.786, 2.926, 9.419], [0.81, 10.486, 6.312], [10.063, 0.596, 12.472], [8.231, 9.89, 6.446], [1.242, 6.841, 12.136], [6.57, 6.992, 11.97], [2.393, 4.112, 12.012], [1.113, 0.603, 11.976], [0.596, 0.721, 8.698], [5.507, 5.041, 14.127], [10.395, 4.01, 11.789], [3.448, 6.298, 5.838], [4.139, 8.991, 5.547], [8.014, 7.61, 12.306], [2.708, 0.572, 11.711], [7.133, 2.911, 10.953], [2.056, 1.378, 9.016], [2.787, 7.243, 12.139], [6.586, 1.765, 13.202], [0.237, 10.038, 20.135], [6.503, 6.698, 10.368], [4.426, 4.013, 13.516], [10.198, 4.975, 10.515], [3.527, 1.821, 12.317], [1.498, 8.148, 5.418], [10.365, 4.466, 9.005], [7.814, 2.365, 12.33], [6.758, 9.815, 5.787], [2.825, 8.132, 7.628], [5.958, 3.367, 9.938], [8.307, 6.558, 8.298], [2.994, 7.885, 6.021], [3.976, 8.17, 10.03], [2.885, 0.565, 10.099], [3.815, 3.407, 12.154], [8.932, 0.849, 6.837], [0.192, 8.033, 12.337], [9.318, 9.075, 5.52], [3.603, 5.219, 7.098], [0.397, 2.699, 7.09], [4.455, 2.186, 7.485], [5.073, 0.924, 6.648], [4.717, 3.828, 10.881], [0.794, 6.163, 10.722], [5.297, 2.321, 8.884], [10.45, 8.149, 7.627], [1.056, 3.74, 8.198], [5.337, 7.989, 12.284], [9.045, 8.014, 8.457], [8.076, 9.159, 7.879], [1.923, 5.788, 25.741], [6.125, 7.212, 21.714], [8.919, 5.788, 25.737], [9.15, 8.989, 19.41], [5.42, 9.934, 22.122], [3.564, 5.935, 21.68], [3.797, 7.648, 20.579], [5.243, 8.897, 20.041], [8.912, 2.979, 25.797], [1.918, 0.538, 25.747], [0.17, 1.83, 25.375], [0.174, 0.576, 23.791], [8.852, 3.537, 20.339], [8.925, 9.667, 24.277], [8.924, 0.54, 25.748], [0.169, 3.303, 23.988], [3.671, 7.078, 25.373], [1.772, 1.503, 18.845], [5.098, 4.627, 21.919], [5.42, 8.228, 25.8], [7.222, 0.467, 21.695], [5.416, 0.538, 25.733], [1.908, 8.651, 20.546], [7.178, 0.571, 23.79], [1.922, 4.416, 24.269], [8.884, 4.802, 22.111], [4.028, 0.513, 17.486], [0.15, 4.597, 20.34], [5.582, 3.483, 20.16], [8.952, 1.878, 21.435], [8.916, 4.414, 24.271], [7.157, 5.824, 23.791], [0.287, 6.078, 21.704], [3.761, 1.0, 21.644], [7.22, 4.837, 20.411], [5.414, 4.418, 24.273], [1.923, 2.98, 25.798], [8.953, 9.915, 22.188], [1.921, 8.23, 25.799], [9.464, 7.872, 17.689], [1.94, 9.96, 22.128], [9.871, 3.007, 18.688], [7.175, 8.549, 23.988], [7.258, 1.71, 16.147], [5.416, 5.786, 25.751], [5.318, 8.163, 18.287], [3.659, 0.569, 23.786], [1.112, 7.619, 15.922], [5.422, 9.66, 24.27], [5.413, 2.978, 25.798], [1.9, 7.216, 22.043], [3.672, 8.545, 23.98], [4.684, 8.788, 15.81], [3.666, 1.829, 25.367], [8.434, 1.76, 17.62], [3.668, 3.292, 23.972], [1.949, 4.656, 22.127], [7.17, 7.078, 25.375], [0.174, 8.549, 23.978], [0.175, 5.826, 23.786], [7.163, 3.298, 23.978], [0.131, 0.661, 21.749], [0.174, 7.082, 25.369], [1.922, 9.666, 24.271], [3.675, 5.822, 23.789], [1.869, 3.413, 20.09], [2.102, 9.088, 18.45], [9.107, 7.167, 15.007], [7.166, 1.832, 25.369], [8.926, 8.228, 25.8], [1.953, 3.951, 17.942], [2.981, 5.172, 19.886], [6.709, 6.958, 16.523], [9.968, 2.435, 14.551], [7.618, 6.373, 21.49], [0.893, 3.327, 14.171], [3.719, 2.634, 20.432], [8.92, 7.198, 22.334], [5.752, 1.832, 21.47], [3.729, 10.244, 20.126], [8.907, 10.473, 18.168], [5.076, 7.3, 16.477], [1.597, 1.978, 21.533], [0.158, 7.552, 20.254], [7.228, 9.642, 20.148], [7.341, 2.539, 19.281], [8.075, 7.132, 19.993], [9.181, 1.752, 11.746], [9.924, 2.55, 16.311], [6.947, 2.605, 14.71], [2.407, 0.232, 17.81], [3.676, 6.423, 17.289], [1.583, 0.341, 16.364], [10.121, 6.989, 16.311], [4.759, 6.266, 14.941], [9.116, 9.893, 12.021], [3.454, 4.939, 18.166], [10.259, 5.286, 16.804], [0.329, 3.675, 17.314], [4.932, 4.095, 18.453]]}, "run_times": ["melt and quench of 2 cells with the learned potential PET-MAD, 64 runs (172 atoms): 3,551 to 6,414 s each on 4 vCPUs (AMD EPYC, Intel Xeon).", "r²SCAN relaxation, 128 runs (172 atoms): 168 to 1,793 s each on 16 vCPUs (AMD EPYC, Intel Xeon).", "HSE06 single point, 2 runs (172 atoms): 1,101 to 1,253 s each on 16 vCPUs (AMD EPYC, Intel Xeon)."]}